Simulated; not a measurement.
{"formula": "C14H14CdCl2N2O4", "space_group": "P-1", "property": "refractive index and optical absorption", "method": {"name": "r²SCAN+rVV10 by independent particles, moved to HSE06's gap, without excitons, local fields, phonons or spin–orbit coupling", "program": "dft", "known_error": "In our tests on 54 crystals with direct gaps over 1.2 eV, it missed the refractive index measured below the gap by 3% on average, while Abbe numbers were about a quarter too high, and absorption near the edge was often only half the measured."}, "notes": ["Local fields would lower the index and the absorption most for light polarised perpendicular to its chains.", "The onsets share the error of HSE06's gap. In our tests on 150 semiconductors to which it gave 1 to 4 eV, HSE06 missed the measured gap by 0.3 eV on average, and was up to about 1 eV too narrow in ionic ones.", "Coordinates of k are in the reciprocal axes of the conventional cell.", "The remaining notes are on the crystal's structure and ground state.", "The gap in r²SCAN+rVV10 is typically 20 to 30% too narrow, by our tests."], "structure": {"cell": {"a": 6.294, "b": 7.398, "c": 17.153, "alpha": 96.33, "beta": 97.12, "gamma": 103.91}, "sites": [["N", "2i", 0.1372, 0.3239, 0.4124], ["N", "2i", 0.2991, 0.8787, 0.3308], ["H", "2i", -0.0253, 0.305, 0.4189], ["H", "2i", 0.074, 0.5292, 0.8344], ["H", "2i", -0.0057, 0.9261, 0.2172], ["H", "2i", 0.0699, 0.0626, 0.0944], ["H", "2i", 0.1577, 0.6358, 0.7062], ["H", "2i", 0.1583, 0.7717, 0.322], ["H", "2i", 0.2287, 0.4186, 0.4595], ["H", "2i", 0.2321, 0.6585, 0.0274], ["H", "2i", 0.238, 0.8839, 0.839], ["H", "2i", 0.3112, 1.0135, 0.7138], ["H", "2i", 0.3758, 0.2837, 0.9597], ["H", "2i", 0.4275, 0.828, 0.3529], ["H", "2i", 0.3833, 0.4586, 0.756], ["H", "2i", 0.4662, 0.5676, 0.6283], ["Cd", "2i", 0.238, 0.0499, 0.4472], ["C", "2i", 0.0118, 0.4023, 0.2823], ["C", "2i", 0.0585, 0.4618, 0.2108], ["C", "2i", 0.1633, 0.9727, 0.2056], ["C", "2i", 0.1825, 0.3894, 0.3399], ["C", "2i", 0.2051, 0.0474, 0.1368], ["C", "2i", 0.2775, 0.5101, 0.1969], ["C", "2i", 0.3385, 0.9529, 0.2597], ["C", "2i", 0.3385, 0.5781, 0.1228], ["C", "2i", 0.4045, 0.9232, 0.8252], ["C", "2i", 0.4016, 0.4398, 0.3262], ["C", "2i", 0.4226, 0.1009, 0.1211], ["C", "2i", 0.4448, 0.9944, 0.7559], ["C", "2i", 0.4475, 0.4995, 0.2553], ["C", "2i", 0.4812, 0.1875, 0.0508], ["O", "2i", 0.1735, 0.599, 0.0735], ["O", "2i", 0.3156, 0.2171, 0.0038], ["O", "2i", 0.3246, 0.7699, 0.9611], ["O", "2i", 0.4671, 0.3875, 0.8893], ["Cl", "2i", 0.1626, 0.172, 0.5891], ["Cl", "2i", 0.3498, 0.7611, 0.515]], "relaxed_in": "r²SCAN+rVV10", "starting_structure": "a measured one from the Crystallography Open Database"}, "values": {"refractive_index_at_long_wavelengths": 1.8, "electronic_permittivity": 3.25, "refractive_index_at_589_nm": 1.86, "refractive_index_at_589_nm_by_polarisation": {"at 27° from b": 1.59, "at 21° from a": 1.89, "at 25° from c": 2.07}, "birefringence_at_long_wavelengths": 0.414, "birefringence_at_589_nm": 0.485, "abbe_number": 20, "onset_of_direct_absorption_at_1_per_μm_eV": 4.08, "onset_above_band_gap_eV": 0.21, "onset_of_direct_absorption_at_10_per_μm_eV": 4.2, "direct_absorption_at_589_nm_per_μm": 0, "efficiency_of_an_ideal_solar_cell_0.5_μm_thick_by_direct_absorption_percent": 0.0}, "ground_state": {"method": "r²SCAN+rVV10", "program": "dft", "energy_above_hull_meV_per_atom": 154, "magnetic_order": "none"}, "notes_on_the_results": {"notes": ["Every transition is moved up by 0.75 eV, which makes the least direct gap 4.05 eV, as in HSE06. The band gap in HSE06 is 3.87 eV, and without phonons nothing is absorbed between the two.", "The transition across r²SCAN+rVV10's least direct gap, at a point near k = (0.07, −0.37, 0.2), is forbidden or nearly so: its Kane energy 2|p|²/m is under 0.01 eV. The first transition at that point whose mean Kane energy is 1 eV or more lies 0.42 eV higher.", "Some polarisation reaches 1 per μm at 4.06 eV, and at 4.66 eV all of them do, a spread of 0.59 eV. The first polarisation lies at 41° from c and the last at 42° from a, 82° apart.", "Up to 11 eV, the mean ε₂, smoothed by 0.1 eV, has peaks of 2.9 at 4.8 eV, 3.8 at 5.5 eV, 2.3 at 6.3 eV and 2.0 at 8.9 eV."]}, "run_times": {"this_property": ["HSE06 single point with band energies (74 atoms, 9 k-points, bands at 8 k-points): 37 s on 32 vCPUs (AMD EPYC).", "r²SCAN+rVV10 single point with independent-particle optics (74 atoms, 30 k-points, 320 bands, k·p interpolation between the k-points): 82 s on 16 vCPUs (AMD EPYC).", "r²SCAN+rVV10 single point with independent-particle optics (74 atoms, 30 k-points, 1 k-point for the optics, 104 empty bands): 56 s on 16 vCPUs (AMD EPYC).", "Together these used 57 vCPU-minutes."]}}